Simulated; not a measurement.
{"material": "amorphous SiO₂/largely crystalline HfO₂ with an oxide layer of 75% Sc and 25% Nb", "family": "dipole layers between amorphous silica and largely crystalline hafnia", "design": {"dopant": "Sc", "codopant": "Nb", "share": 25}, "added_cations_1e14_per_cm2": {"Nb": 1.81, "Sc": 5.44}, "method": "Learned potentials made this structure. NEP89 quenched the two films, and PET-MAD relaxed them, and then, with every mass set to 25 u, melted the middle of the stack at 5000 K, held it at 3200 K for 4.5 ps, cooled it to 1400 K in 9 ps and then to 100 K, and relaxed it. r²SCAN at 500 eV (PAW, Γ point, dipole correction) then relaxed it for up to 12 steps, towards 0.12 eV/Å. Atoms tagged 0 stayed where the potentials put them, and those tagged 2 moved as one body. The undoped stacks' and crystalline oxides' values were calculated beforehand in the DFT code, with the same PAW files. A threshold shift is the vacuum step of a blank, which is the same stack with a layer of HfO₂, less this stack's.", "check_against_measurements": "This method missed its check: for six elements, differences between mean shifts were 0.32 V off, where 0.25 was allowed and predicting no change gives 0.44. That supports a large change's direction, and not its size. The other quantities are unchecked. No measured shift was compared for Nb. Measured with Sc alone, in other stacks: −0.05 V for a whole film of its oxide, with fixed charge taken out (Adachi et al., ECS Transactions 11(4), 157, 2007).", "limits": "There is no silicon channel, gate metal or fixed charge, and the layer was put at the interface by hand. The potentials have no explicit long-range electrostatics. PET-MAD's energies favour large dipoles more than r²SCAN's do, so it probably exaggerates differences between layers. The slab's free faces can set its gap. The melt's height is fixed by an assumed volume for each oxide, which the added thickness mostly repeats.", "note": "This is one small glass. Its step scatters from glass to glass by 0.6 to 1.2 V, depending on the layer, so only the mean of many is a prediction. A state's shares are as the DFT code divides it among the atoms, and another division would give other shares.", "zero_of_the_shifts": "The blank only adds HfO₂ to HfO₂, which should shift nothing, yet its vacuum step lies 0.26 ± 0.05 V from that of the stack with no layer, for an unknown cause. So the zero of these shifts is unsure by about that much, and those from the blank were mostly more negative than the measured ones. This layer's mean shift is negative from the blank and positive from the stack with no layer, so the calculation doesn't show which way it moves a threshold.", "threshold_shift_of_all_cells_V": {"mean": -0.209, "standard_error": 0.058, "cells": 128, "mean_from_the_stack_with_no_layer": 0.055}, "r2SCAN": {"vacuum_step_hafnia_less_silica_eV": -1.561, "slab_gap_eV": 3.939, "highest_filled_state_shares": {"O": 0.95, "Si": 0.0, "Hf": 0.05, "Nb": 0.0, "Sc": 0.0}, "lowest_empty_state_shares": {"O": 0.32, "Si": 0.0, "Hf": 0.07, "Nb": 0.54, "Sc": 0.07}, "threshold_shift_V": 0.002, "largest_force_left_eV_per_angstrom": 0.465, "dopants": {"Nb": {"effective_coordination_number": 4.53, "oxygen_bond_angstrom": 1.943, "share_of_its_oxygens_on_Si": 0.2, "share_of_its_oxygens_on_Hf": 0.6}, "Sc": {"effective_coordination_number": 4.8, "oxygen_bond_angstrom": 2.073, "share_of_its_oxygens_on_Si": 0.21, "share_of_its_oxygens_on_Hf": 0.75}}, "Si_O_Si_bridges": 45, "oxygens_on_one_Si": 6, "O_O_bonds": 0}, "structure_from_the_learned_potentials": {"cell_angstrom": [10.5, 10.5, 29.0], "elements": "O O Si O O O O Si Si O O Si O O O Si O O Si Si Si O O Si O O O Si O O Si Si O O O O O Si Si O O O Si Si O O Si O O Si O O O O O O O O O Si O Si Si O O O O Si Si O O Si O Hf O Hf O Hf Hf O O Hf Hf O O O O Hf O O O O O O O Hf O Hf O Hf O Hf O O Hf O O Hf O O O Hf O Hf O O O O O Hf O O O Hf O O O O Hf Hf O Hf Hf Hf O O O Hf O O O O O Hf O O Nb O Sc O O Nb O O Sc O O Sc O Sc Sc O Sc O O O", "tags": "0111010001010011100100100000110011000100101011101110101000011010111101111122111211212222112221121111121221112222222211111211121212211212222112221111111111111111111111", "positions_angstrom": [[2.293, 9.936, 7.286], [7.679, 0.377, 10.158], [4.928, 7.235, 11.96], [3.212, 4.36, 11.734], [10.026, 10.475, 7.492], [9.012, 6.62, 11.977], [7.614, 9.796, 6.183], [3.198, 8.731, 6.692], [0.568, 2.601, 8.76], [4.318, 0.333, 13.277], [9.346, 1.275, 5.395], [4.015, 10.245, 11.81], [1.461, 1.271, 8.767], [9.196, 4.045, 5.526], [5.517, 2.812, 12.119], [5.286, 5.361, 9.417], [8.213, 5.96, 14.414], [6.15, 9.936, 8.338], [1.002, 10.329, 8.186], [6.802, 3.542, 11.46], [3.392, 6.002, 7.568], [3.493, 7.612, 7.845], [7.307, 4.668, 12.454], [0.441, 7.893, 5.892], [5.853, 1.203, 6.377], [0.282, 7.858, 7.533], [1.754, 5.787, 7.635], [6.083, 5.442, 6.834], [4.852, 6.408, 10.555], [4.907, 0.434, 10.582], [0.398, 6.431, 8.344], [9.341, 2.633, 6.315], [6.257, 4.256, 10.094], [2.921, 2.084, 11.337], [2.081, 8.043, 5.62], [0.166, 2.857, 7.217], [4.703, 9.292, 6.21], [1.892, 3.414, 11.296], [6.062, 10.117, 6.722], [10.09, 9.16, 5.311], [0.928, 3.339, 12.592], [6.029, 2.026, 8.837], [2.272, 6.474, 13.522], [9.2, 10.286, 6.086], [0.889, 9.46, 9.551], [1.263, 3.66, 9.8], [0.799, 9.896, 11.098], [9.614, 5.577, 7.748], [10.138, 0.553, 11.334], [3.942, 2.964, 12.308], [9.638, 2.233, 9.458], [6.267, 6.156, 8.277], [3.712, 6.829, 12.936], [4.55, 5.86, 6.367], [2.301, 10.077, 11.747], [10.116, 6.56, 5.38], [7.469, 5.895, 6.061], [5.995, 3.833, 6.838], [8.076, 2.392, 7.295], [6.154, 0.538, 9.548], [4.621, 8.759, 11.623], [9.087, 5.544, 6.171], [8.89, 1.387, 10.6], [3.85, 4.76, 8.538], [0.204, 8.593, 11.892], [1.165, 6.237, 12.345], [6.433, 7.101, 12.59], [0.012, 7.005, 11.518], [6.465, 2.39, 7.32], [8.046, 2.512, 11.419], [0.27, 6.643, 9.936], [7.721, 6.147, 12.857], [8.324, 5.081, 17.696], [8.088, 0.529, 19.581], [4.659, 0.588, 21.68], [8.151, 1.85, 23.259], [0.817, 2.283, 17.877], [1.499, 6.347, 19.552], [1.502, 3.187, 14.566], [6.397, 3.001, 23.688], [4.496, 3.281, 18.655], [4.86, 8.384, 19.686], [9.897, 4.435, 22.157], [5.733, 5.394, 17.391], [4.658, 5.838, 21.674], [9.904, 0.559, 23.633], [1.148, 0.593, 21.675], [4.653, 7.097, 23.256], [9.514, 1.984, 19.531], [8.778, 2.346, 16.828], [9.907, 8.25, 23.686], [8.154, 8.566, 21.873], [4.656, 8.564, 21.868], [6.364, 9.803, 20.047], [0.33, 4.178, 15.915], [4.652, 1.85, 23.259], [0.971, 10.273, 18.068], [4.852, 5.274, 19.282], [8.056, 7.667, 18.014], [2.503, 3.462, 18.122], [3.438, 7.02, 19.587], [1.149, 1.85, 23.258], [5.139, 5.473, 14.698], [1.148, 3.317, 21.866], [1.15, 7.101, 23.253], [2.557, 2.021, 19.775], [6.534, 1.625, 18.898], [9.751, 3.665, 18.124], [6.408, 0.559, 23.631], [4.651, 3.312, 21.864], [2.9, 5.808, 23.618], [9.904, 9.687, 22.159], [8.147, 5.843, 21.676], [2.9, 4.431, 22.154], [8.148, 3.316, 21.868], [1.142, 5.841, 21.673], [6.546, 4.554, 20.078], [2.817, 4.683, 19.998], [6.196, 6.952, 19.68], [10.022, 8.54, 17.92], [1.697, 7.601, 14.572], [2.901, 8.248, 23.684], [0.918, 4.948, 18.223], [4.487, 1.385, 19.524], [9.552, 4.571, 19.983], [6.402, 5.808, 23.632], [1.537, 7.737, 17.851], [6.401, 8.249, 23.689], [2.892, 9.528, 17.571], [6.407, 9.683, 22.162], [8.159, 0.592, 21.677], [0.8, 1.011, 19.63], [8.133, 6.082, 19.549], [6.4, 4.434, 22.158], [3.921, 0.755, 17.779], [9.899, 3.002, 23.686], [2.901, 0.558, 23.626], [8.153, 7.098, 23.26], [2.9, 2.999, 23.684], [4.787, 8.695, 17.72], [9.877, 9.903, 20.04], [1.153, 8.567, 21.862], [9.898, 5.809, 23.628], [2.904, 9.683, 22.159], [2.869, 10.036, 15.672], [2.283, 5.196, 14.537], [4.649, 4.546, 16.054], [10.064, 7.148, 19.507], [1.311, 5.965, 16.249], [3.504, 2.744, 13.849], [0.784, 1.282, 14.862], [8.104, 6.461, 16.231], [8.495, 10.215, 17.755], [9.905, 6.974, 16.42], [6.688, 9.179, 17.018], [2.965, 2.951, 16.195], [6.123, 0.301, 16.02], [4.31, 1.169, 15.117], [3.151, 5.308, 17.242], [1.258, 9.613, 14.573], [10.258, 0.945, 16.529], [5.575, 2.86, 15.751], [6.825, 1.917, 16.895], [3.252, 9.821, 19.901], [10.388, 9.492, 15.943], [7.015, 7.846, 15.688]]}, "structure_after_r2SCAN": {"cell_angstrom": [10.5, 10.5, 29.0], "elements": "O O Si O O O O Si Si O O Si O O O Si O O Si Si Si O O Si O O O Si O O Si Si O O O O O Si Si O O O Si Si O O Si O O Si O O O O O O O O O Si O Si Si O O O O Si Si O O Si O Hf O Hf O Hf Hf O O Hf Hf O O O O Hf O O O O O O O Hf O Hf O Hf O Hf O O Hf O O Hf O O O Hf O Hf O O O O O Hf O O O Hf O O O O Hf Hf O Hf Hf Hf O O O Hf O O O O O Hf O O Nb O Sc O O Nb O O Sc O O Sc O Sc Sc O Sc O O O", "tags": "0111010001010011100100100000110011000100101011101110101000011010111101111122111211212222112221121111121221112222222211111211121212211212222112221111111111111111111111", "positions_angstrom": [[2.293, 9.936, 7.286], [7.778, 0.357, 10.046], [4.883, 7.272, 11.859], [3.206, 4.511, 11.705], [10.026, 10.475, 7.492], [9.082, 7.016, 12.138], [7.614, 9.796, 6.183], [3.198, 8.731, 6.692], [0.568, 2.601, 8.76], [4.322, 0.299, 13.207], [9.346, 1.275, 5.395], [4.068, 10.286, 11.725], [1.461, 1.271, 8.767], [9.196, 4.045, 5.526], [5.652, 3.153, 12.258], [5.268, 5.343, 9.381], [7.887, 5.712, 14.199], [6.15, 9.936, 8.338], [1.002, 10.329, 8.186], [6.899, 3.621, 11.332], [3.392, 6.002, 7.568], [3.493, 7.612, 7.845], [7.749, 4.904, 11.78], [0.441, 7.893, 5.892], [5.853, 1.203, 6.377], [0.282, 7.858, 7.533], [1.754, 5.787, 7.635], [6.083, 5.442, 6.834], [4.81, 6.381, 10.509], [5.07, 0.491, 10.63], [0.398, 6.431, 8.344], [9.341, 2.633, 6.315], [6.17, 4.161, 9.974], [3.21, 2.275, 11.121], [2.081, 8.043, 5.62], [0.166, 2.857, 7.217], [4.703, 9.292, 6.21], [2.035, 3.466, 11.107], [6.062, 10.117, 6.722], [10.09, 9.16, 5.311], [0.972, 3.204, 12.282], [6.029, 2.026, 8.837], [2.277, 6.364, 13.399], [9.2, 10.286, 6.086], [0.876, 9.434, 9.525], [1.362, 3.715, 9.643], [0.886, 9.966, 11.034], [9.614, 5.577, 7.748], [10.148, 0.516, 11.309], [4.056, 3.161, 12.234], [9.669, 2.305, 9.52], [6.267, 6.156, 8.277], [3.662, 6.962, 12.885], [4.55, 5.86, 6.367], [2.377, 10.307, 11.56], [10.116, 6.56, 5.38], [7.469, 5.895, 6.061], [5.995, 3.833, 6.838], [8.076, 2.392, 7.295], [6.229, 0.547, 9.523], [4.538, 8.77, 11.441], [9.087, 5.544, 6.171], [8.916, 1.381, 10.595], [3.85, 4.76, 8.538], [0.508, 8.635, 11.954], [1.157, 6.116, 12.229], [6.408, 7.141, 12.429], [0.07, 7.074, 11.521], [6.465, 2.39, 7.32], [7.983, 2.42, 11.426], [0.213, 6.708, 9.93], [7.738, 6.244, 12.669], [8.109, 4.842, 17.437], [7.875, 0.319, 19.195], [4.413, 0.477, 21.282], [7.905, 1.739, 22.861], [0.608, 2.125, 17.51], [1.183, 6.161, 19.144], [1.335, 2.991, 14.267], [6.151, 2.89, 23.29], [4.32, 3.076, 18.37], [4.556, 8.213, 19.324], [9.651, 4.325, 21.759], [5.724, 5.304, 16.713], [4.412, 5.727, 21.277], [9.658, 0.448, 23.235], [0.901, 0.482, 21.278], [4.407, 6.986, 22.858], [9.283, 1.807, 19.145], [8.621, 2.17, 16.467], [9.66, 8.14, 23.288], [7.908, 8.455, 21.475], [4.409, 8.454, 21.47], [6.095, 9.654, 19.631], [0.104, 4.077, 15.318], [4.405, 1.739, 22.861], [0.705, 10.079, 17.64], [4.593, 5.14, 18.748], [7.658, 7.444, 17.593], [2.323, 3.278, 17.819], [3.106, 6.894, 19.175], [0.902, 1.74, 22.86], [5.105, 5.205, 14.124], [0.902, 3.206, 21.468], [0.904, 6.99, 22.855], [2.348, 1.836, 19.394], [6.347, 1.456, 18.512], [9.534, 3.483, 17.828], [6.161, 0.449, 23.233], [4.404, 3.201, 21.466], [2.654, 5.697, 23.22], [9.657, 9.577, 21.762], [7.9, 5.732, 21.278], [2.653, 4.32, 21.756], [7.902, 3.206, 21.47], [0.896, 5.73, 21.275], [6.306, 4.429, 19.65], [2.561, 4.545, 19.604], [5.88, 6.775, 19.212], [9.663, 8.242, 17.362], [1.494, 7.395, 14.415], [2.655, 8.137, 23.286], [0.735, 4.767, 17.737], [4.289, 1.174, 19.114], [9.447, 4.455, 19.643], [6.155, 5.697, 23.234], [1.231, 7.5, 17.383], [6.155, 8.139, 23.292], [2.59, 9.288, 17.18], [6.16, 9.572, 21.764], [7.913, 0.482, 21.28], [0.585, 0.816, 19.218], [7.857, 5.908, 19.163], [6.153, 4.324, 21.761], [3.663, 0.565, 17.363], [9.652, 2.891, 23.288], [2.655, 0.448, 23.228], [7.906, 6.987, 22.862], [2.654, 2.889, 23.286], [4.51, 8.532, 17.356], [9.649, 9.788, 19.69], [0.907, 8.457, 21.464], [9.651, 5.698, 23.23], [2.658, 9.573, 21.761], [2.61, 9.83, 15.321], [2.388, 5.08, 14.424], [4.29, 4.365, 15.398], [9.762, 6.999, 19.062], [0.794, 5.884, 15.849], [3.501, 2.813, 13.709], [0.622, 1.105, 14.512], [7.346, 6.174, 15.952], [8.249, 9.971, 17.368], [9.446, 6.693, 16.07], [6.386, 9.06, 16.661], [2.691, 2.745, 15.898], [5.899, 0.232, 15.753], [4.087, 1.028, 15.041], [3.254, 5.078, 17.043], [1.013, 9.41, 14.188], [10.05, 0.744, 16.158], [5.33, 2.768, 15.524], [6.672, 1.852, 16.563], [2.97, 9.675, 19.512], [10.1, 9.306, 15.488], [6.547, 7.694, 15.304]]}, "run_times": ["melt and quench of 2 cells with the learned potential PET-MAD, 64 runs (166 atoms): 2,977 to 4,756 s each on 4 vCPUs (AMD EPYC, Intel Xeon).", "r²SCAN relaxation, 128 runs (166 atoms): 106 to 1,069 s each on 16 vCPUs (AMD EPYC, Intel Xeon).", "HSE06 single point, 4 runs (166 atoms): 467 to 502 s each on 16 vCPUs (AMD EPYC)."]}